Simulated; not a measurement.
{"formula": "KCuS", "space_group": "Pnma", "property": "point defect", "of": {"defect": "Tm on Cu's site"}, "method": {"name": "r²SCAN+rVV10 supercell at one k-point, searched from several starting structures in PBEsol, corrected for its size, and set against HSE06's band edges, with the 4f electrons of Tm held in the core, as many as Tm³⁺ has", "program": "VASP 6.6.1, with our DFT code for the band edges and the permittivity, and pydefect 0.10.1 for the correction", "known_error": "This sort of defect wasn't checked systematically, but donors' levels deeper than 0.1 eV were 0.4 eV from measured ones on average, and anion vacancies' 0.6 eV; any level at which the 4f shell of Tm gains or loses an electron is missing, and so is any charge that needs one; formation energies were 0.5 eV off for Schottky and Frenkel pairs, nearly all in halides, and a like calculation of neutral oxygen vacancies was 0.8 eV off."}, "notes": ["Charges from +2 to −2 were calculated, in a supercell of 48 atoms whose images lie 12.1 Å apart. There, at one mean-value k-point, away from Γ, VASP relaxed 17 defect structures with PBEsol, and then, with r²SCAN+rVV10, the best at each charge that the defect held. A relaxation stops, often at its first step in the second functional, once it is predicted to gain under 4 meV more in the first or 8 meV in the second, and that gain is counted. One that runs out of steps may have up to 50 meV left. The size correction (after Kumagai and Oba) uses a static permittivity of 5.1 to 6.7 by axis.", "Only the nearest neighbours are listed, so longer bonds may be left out.", "The remaining notes are on the crystal's structure and ground state.", "A real form can lie above another if it is made at high pressure or temperature. DFT can also misrank two forms, as r²SCAN puts rutile above anatase, and hcp Co above bcc.", "r²SCAN+rVV10 puts Cu's and Ag's filled d levels too high, so such a compound's gap is typically 0.6 to 1.1 eV too narrow, and can close."], "caution": "Some of these results are doubtful; see the notes after them.", "structure": {"cell": {"a": 10.629, "b": 5.224, "c": 6.179}, "sites": [["K", "4c", 0.1556, 0.25, 0.4791], ["Cu", "4a", 0, 0, 0], ["S", "4c", 0.4114, 0.25, 0.7278]], "relaxed_in": "r²SCAN+rVV10", "starting_structure": "a calculated one from the Materials Project"}, "values": {"stable_charges": null, "transition_levels": null, "formation_energy_with_fermi_level_at_valence_band_top_eV": null, "formation_energy_with_fermi_level_in_mid_gap_eV": null}, "ground_state": {"method": "r²SCAN+rVV10", "program": "our DFT code", "energy_above_hull_meV_per_atom": 24, "magnetic_order": "none"}, "notes_on_the_results": {"notes": ["The band edges are HSE06's, by our DFT code, 2.9 eV apart. Aligned by the mean electrostatic potential, HSE06's valence-band top lies 0.70 eV below r²SCAN+rVV10's, and its conduction-band bottom 0.34 eV above r²SCAN+rVV10's, whose gap is 1.90 eV with the supercell's settings. Unless it is said below, a deep level stays put while those edges move, so its depth changes by that edge's shift.", "The defect's levels aren't settled, since at a charge of +2 the whole cell rearranged. Started from the same rearrangement, the perfect supercell gains nothing that matters in PBEsol, so the rearrangement is the defect's own, and reaches too far for this cell.", "The study goes on without counting those runs of the defect, so none of the numbers below is settled. That leaves no calculated state at a charge of +2, though one there may be stable. It may lie far lower, so any formation energy below may be far too high, and any charge beyond those that were calculated is a guess. As the Fermi level rises through the gap, the defect's charge goes from +1 to 0, then −1. (+1/0) lies 1.45 eV above the valence-band top and 1.49 eV below the conduction-band bottom. (0/−1) lies 2.91 eV above the valence-band top and 0.03 eV below the conduction-band bottom.", "At a charge of +1, with one unpaired electron and 70% of the atoms' spin on one Tm, it has 2 S at 2.53 Å and 2 Cu at 2.75 Å, where Cu had 2 S at 2.14 Å and 2 Cu at 2.61 Å. At a charge of 0, it has 2 S at 2.51 Å and 2 Cu at 2.80 Å, where Cu had 2 S at 2.14 Å and 2 Cu at 2.61 Å. At a charge of −1, with one unpaired electron and 47% of the atoms' spin on one Tm, it has 2 S at 2.54 Å and 2 Cu at 2.81 Å, where Cu had 2 S at 2.14 Å and 2 Cu at 2.61 Å.", "Formation energy, not settled: 5.51 eV with the Fermi level in mid-gap (4.06 eV at the valence-band top and 5.48 eV at the conduction-band bottom), under the conditions of growth that favour the defect most, with chemical potentials, counted from the elements at 0 K, of −5.02 eV for Tm and 0.00 eV for Cu, in equilibrium with elemental Cu, solid K₃Cu₄S₄ from the Materials Project, solid K₃CuS₂ (structure by analogy) and solid KTmS₂. These energies put the crystal 24 meV per atom above its competing phases of other formulas, which is within the functional's error, so it is taken as level with them, which narrows the chemical potentials' range or fixes them.", "At a charge of +1 the defect can capture an electron from the conduction-band bottom, which frees 1.49 eV. Its luminescence isn't settled, since its levels aren't, so these numbers are only for information. The atoms then move, by 4.4 amu^½ Å in mass-weighted distance, and give 0.32 eV to phonons, so the emission peaks at 1.17 eV. Of that relaxation, 0.17 eV is the correction for the cell's size, mostly for the ions' polarisation beyond it. The motion and its forces are only those within the cell. By the forces that set off that motion, the phonons' mean energy is 19 meV, and so the Huang–Rhys factor is 17. That makes the band 0.18 eV wide at half its height in the cold, and 0.31 eV at 300 K. The two states' parabolas cross 1.1 eV up, which is the classical barrier to capture without light. Any error in HSE06's gap passes into these energies.", "At a charge of +2 at least one starting structure didn't settle, or rearranged the whole cell, and is left out. The 4f electrons of Tm are held in the core, so any band edge, level or trapping that they would bring is left out. (0/−1) lies inside r²SCAN+rVV10's own conduction band, and is in the gap only if it really stays put while that edge moves to HSE06's.", "These further numbers aren't settled. A state at a charge of +2 isn't counted, since the whole cell rearranged. If it is counted, then by r²SCAN+rVV10's own states, at +2, +1, 0, −1 and −2, (+2/0) lies 0.81 eV below the conduction-band bottom. The formation energy in mid-gap is then 4.18 eV, under the conditions of growth that favour the defect most.", "The remaining notes are on the crystal's structure and ground state.", "Another structure of this formula, one from Alexandria in space group Cmcm, lies 12 meV per atom below the crystal."]}, "run_times": {"this_property": ["Our DFT code, r²SCAN single point, 2 runs (12 atoms): 11 s (36 k-points) and 14 s (108 k-points) on 4 vCPUs (AMD EPYC).", "Our DFT code, r²SCAN single point with band energies (12 atoms, 36 k-points, bands at 67 k-points): 7 s on 16 vCPUs (AMD EPYC).", "Our DFT code, r²SCAN single point with band energies (12 atoms, 36 k-points, bands at 15 k-points): 12 s on 4 vCPUs (AMD EPYC).", "Our DFT code, HSE06 single point with band energies (12 atoms, 32 k-points, bands at 1 k-point): 89 s on 16 vCPUs (AMD EPYC).", "Our DFT code, r²SCAN single point with band energies (12 atoms, 64 k-points, bands at 4 k-points): 13 s on 4 vCPUs (AMD EPYC).", "Our DFT code, r²SCAN DFPT Γ-point phonons, permittivity and Born charges with their ground state (12 atoms, 48 k-points, further k-points of its own for the field's response): 76 s on 16 vCPUs (AMD EPYC).", "pydefect, finite-size charge corrections, 18 runs: 2 to 3 s each on 4 vCPUs, summing to 43 s.", "Its runs, timed or not, include those on the perfect crystal, and any on an element, but not those behind its hull of competing phases."]}}